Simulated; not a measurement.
{"formula": "Ba2CoRuO6", "space_group": "Cm", "property": "band gap", "method": {"name": "HSE06, without phonons or spin–orbit coupling", "program": "dft", "known_error": "In our tests on 44 magnetic insulators of 3d metals, HSE06 missed the measured gap, mostly an edge of absorption, by 0.7 eV on average, and was usually too wide."}, "notes": ["The least direct gap is taken within one spin.", "An atomic sphere holds only a third to three quarters of a 4d or 5d ion's spin.", "Coordinates of k are in the reciprocal axes of the conventional cell.", "The remaining notes are on the crystal's structure and ground state.", "r²SCAN+U can choose the wrong magnetic order, or give one to a crystal that really has none.", "With a U, an order of the d orbitals can distort a crystal far more than it really does."], "caution": "Some of these results are doubtful; see the notes after them.", "values": {"band_gap_eV": 1.63, "gap_type": "indirect", "valence_top_at": "zone-boundary point k = (1, 0, −0.5)", "conduction_bottom_at": "Γ", "least_direct_gap_eV": 1.76, "least_direct_gap_at": "zone-boundary point k = (1, 0, 0)", "sizes_of_the_largest_moments_within_atomic_spheres_μB": {"Co": 2.92, "Ru": 1.55, "O": 0.25}}, "structure": {"cell": {"a": 9.871, "b": 5.76, "c": 14.073, "beta": 90.68}, "sites": [["Ba", "2a", 0, 0, 0], ["Ba", "2a", 0.0018, 0, 0.6691], ["Ba", "2a", 0.3253, 0, 0.1779], ["Ba", "2a", 0.3289, 0, 0.4924], ["Ba", "2a", 0.6585, 0, 0.3303], ["Ba", "2a", 0.6706, 0, 0.8342], ["Co", "2a", 0.6616, 0, 0.0933], ["Co", "2a", 0.6656, 0, 0.5806], ["Co", "2a", 0.9942, 0, 0.2367], ["Ru", "2a", 0.3366, 0, 0.7379], ["Ru", "2a", 0.3368, 0, 0.932], ["Ru", "2a", 0.995, 0, 0.423], ["O", "2a", 0.1425, 0, 0.3277], ["O", "2a", 0.1868, 0, 0.8346], ["O", "2a", 0.4989, 0, 0.6666], ["O", "2a", 0.5068, 0, 0.0023], ["O", "2a", 0.8193, 0, 0.1618], ["O", "2a", 0.8326, 0, 0.4956], ["O", "4b", 0.0687, 0.2398, 0.1652], ["O", "4b", 0.0773, 0.2416, 0.4972], ["O", "4b", 0.2529, 0.2432, 0], ["O", "4b", 0.254, 0.2412, 0.665], ["O", "4b", 0.4126, 0.2246, 0.8352], ["O", "4b", 0.4187, 0.2807, 0.3264]], "relaxed_in": "r²SCAN+U (U = 2.3 eV on Co)", "starting_structure": "a calculated one from the Materials Project"}, "ground_state": {"method": "r²SCAN+U", "program": "dft", "energy_above_hull_meV_per_atom": 26, "band_gap_eV": 0.69, "magnetic_order": "ferrimagnetic", "kind_of_order_is_decided_in_this_method": false}, "notes_on_the_results": {"notes": ["Both edges belong to the minority spin.", "HSE06 can hold up moments and open a false gap in a compound of a 4d or 5d metal that is really a metal, as many ruthenates and molybdates are.", "The remaining notes are on the crystal's structure and ground state.", "The crystal's relaxation began in space group P3m1 with 30 atoms in the primitive cell, and didn't keep that symmetry.", "The crystal lies 26 meV per atom above another structure of this formula, one from our own calculations in space group C2/m.", "The magnetic order is undecided, since the lowest states are too close to rank with confidence.", "The ground state leaves out spin–orbit coupling, which is strong on Ru, and can change or remove the moments, and with them the order and any gap."]}, "run_times": {"this_property": ["HSE06 single point with band energies (30 atoms, 30 k-points, bands at 5 k-points, spin-polarised): 4.2 min on 16 vCPUs (Intel Xeon)."]}}